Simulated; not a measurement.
{"formula": "KIn5S8", "space_group": "C2/m", "property": "band gap under pressure", "method": {"name": "r²SCAN, from cells of slightly less and more volume with the shape and atoms relaxed, at 0 K", "program": "dft", "known_error": "In our tests of r²SCAN on nine mostly stiff crystals without moments, the gap's dE/d ln V was on average 1.0 eV from the measured one and its dE/dP 7 meV per GPa, though a soft crystal's error per GPa can be many times that."}, "notes": ["The remaining notes are on the crystal's structure and ground state.", "The gap in r²SCAN is typically 20 to 30% too narrow, by our tests."], "values": {"gap_slope_with_pressure_meV_per_GPa": 80.2, "gap_slope_with_log_volume_eV": -3.37, "least_direct_gap_slope_with_log_volume_eV": -5.05, "hydrostatic_bulk_modulus_GPa": 42.1}, "structure": {"cell": {"a": 19.099, "b": 3.878, "c": 9.316, "beta": 103.46}, "sites": [["K", "2a", 0, 0, 0], ["In", "2d", 0, 0.5, 0.5], ["In", "4i", 0.145, 0, 0.4091], ["In", "4i", 0.2129, 0, 0.8379], ["S", "4i", 0.0857, 0, 0.6241], ["S", "4i", 0.2618, 0, 0.3454], ["S", "4i", 0.3355, 0, 0.0251], ["S", "4i", 0.4315, 0, 0.7159]], "relaxed_in": "r²SCAN", "starting_structure": "a calculated one from the Materials Project"}, "ground_state": {"method": "r²SCAN", "program": "dft", "energy_above_hull_meV_per_atom": 0, "band_gap_eV": 1.92, "magnetic_order": "none"}, "notes_on_the_results": {"notes": ["With 2% less and more volume (steps of 0.02 in ln V), and the shape and atoms relaxed, the pressure changes by +0.90 and −0.79 GPa, which is a bulk modulus of 42.1 GPa. Each 1% of volume changes a by 0.26%, b by 0.23% and c by 0.50%, and the angles too.", "The r²SCAN gap changes by +69 meV when squeezed and by −66 meV when stretched, so dE/d ln V is −3.37 eV and dE/dP is 80.2 meV per GPa.", "The least direct gap changes by +106 meV when squeezed and by −97 meV when stretched, so its dE/d ln V is −5.05 eV and its dE/dP is 120.1 meV per GPa."]}, "run_times": {"this_property": ["r²SCAN relaxation in a fixed cell, 7 runs (14 atoms, 144 k-points): from 15 s (3 steps) to 31 s (5 steps) on 16 vCPUs (AMD EPYC), summing to 2.7 min.", "r²SCAN single point with band energies, 2 runs (14 atoms, 36 k-points, bands at 41 k-points): 8 to 9 s each on 16 vCPUs (AMD EPYC).", "r²SCAN single point with band energies (14 atoms, 24 k-points, bands at 38 k-points): 16 s on 4 vCPUs (AMD EPYC).", "Together these used 49 vCPU-minutes."]}}